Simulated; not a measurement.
{"formula": "CuNiCr2O8", "space_group": "C2/m", "property": "surface energy and band edges", "of": {"face": "(1 1 2)", "termination": "O, with 2 O at 1.09 Å beneath it as cut"}, "method": {"name": "r²SCAN+U (U = 2.4 eV on Ni and 1 eV on Cr) on a slab, with HSE06 for the band edges that are marked so", "program": "dft", "known_error": "Magnets with a gap are untested, and on ten faces of other crystals ionisation energies were on average 0.8 eV too low in r²SCAN and 0.4 eV off in HSE06, and up to 1.7 and 1.1 too low. No slab in those tests had a U."}, "notes": ["The slab was started in the crystal's magnetic order, and no other was tried at the face.", "The moments are sizes, for each element's outermost atoms, however deep those lie. Each is within a sphere whose radius is about 0.4 of its atom's shortest bond, so a change in that bond at the face changes the value by that alone.", "The cut isn't flat, but goes round some atoms.", "The cut breaks 7.3 Cu–O (1.89 to 2.14 Å) and 3.7 Ni–O (2.05 Å) bonds per nm², for the two new faces together.", "With a U, the d or f electrons at a face may have several states, and no other was sought.", "The slab is bare and stoichiometric. A learned potential (PET-OMat) chose its cut and starting positions, from which r²SCAN+U relaxed it, with its middle held. A reconstruction may have been missed.", "The remaining notes are on the crystal's structure and ground state.", "r²SCAN binds monovalent Cu in oxides too weakly against divalent Cu and the metal, by about 0.1 eV for each Cu atom in our test against measurement. So it makes Cu₂O unstable against CuO and Cu, though the real one is stable.", "r²SCAN+U can choose the wrong magnetic order, or give one to a crystal that really has none."], "caution": "The crystal's structure or ground state is in some doubt; see the notes after the results.", "structure": {"cell": {"a": 8.109, "b": 5.484, "c": 6.305, "beta": 92.02}, "sites": [["Cu", "2a", 0, 0, 0], ["Ni", "2c", 0, 0, 0.5], ["Cr", "4i", 0.354, 0, 0.2566], ["O", "4i", 0.2321, 0, 0.0448], ["O", "4i", 0.244, 0, 0.4637], ["O", "8j", 0.0282, 0.2486, 0.7424]], "relaxed_in": "r²SCAN+U (U = 2.4 eV on Ni and 1 eV on Cr)", "starting_structure": "a calculated one, made by putting other elements into a structure from the Materials Project or the Crystallography Open Database and relaxing it with the learned potential PET-OMat", "slab": {"atoms": 168, "thickness_A": 18.0, "surface_cell": {"a": 9.79, "b": 11.8, "gamma": 108.9}}}, "values": {"surface_energy_J_per_m2": 0.5, "ionisation_energy_eV": 7.25, "electron_affinity_eV": 6.72, "ionisation_energy_hse06_eV": 8.37, "electron_affinity_hse06_eV": 5.85, "tensile_surface_stress_averaged_over_directions_N_per_m": 1.0, "outer_atoms_move_out_from_slab_middle_A": {"O": 0.15}, "moment_within_spheres_of_topmost_atoms_μB": {"Ni": 1.64, "Cu": 0.61}, "their_moment_within_spheres_in_the_crystal_μB": {"Ni": 1.65, "Cu": 0.65}}, "ground_state": {"method": "r²SCAN+U", "program": "dft", "energy_above_hull_meV_per_atom": 2, "magnetic_order": "antiferromagnetic", "kind_of_order_is_decided_in_this_method": false}, "notes_on_the_results": {"notes": ["The slab's own levels were read only on its energy's coarse mesh, so its states may reach further into the gap.", "Another cut of this face gives 0.5 J/m².", "The remaining notes are on the crystal's structure and ground state.", "The magnetic order is undecided, since the lowest states are too close to rank with confidence.", "The gap depends on the order: in r²SCAN+U and on the same k-points, another state, with a net moment of 1.0 μB per formula unit, has a gap that is 0.10 eV narrower.", "The crystal has moments on Cu, which has no U, and in our tests on such compounds the gap in r²SCAN+U was typically a third of HSE06's."]}, "run_times": {"this_property": ["The learned potential PET-OMat, first guess at the structure, which DFT may not use (24 atoms): 10 s on 4 vCPUs (AMD EPYC).", "The learned potential PET-OMat, screening and relaxations of candidate slabs, 4 runs: from 2.9 min (at most 96 atoms, 1 face) to 15 min (at most 96 atoms, 12 faces) on 16 vCPUs (AMD EPYC), summing to 28 min.", "r²SCAN+U relaxation in a fixed cell, 5 runs (spin-polarised, cell with vacuum): from 31 min (120 atoms, 6 k-points, 5 steps) to 2.1 h (168 atoms, 6 k-points, 8 steps) on 32 vCPUs, summing to 6.1 h.", "r²SCAN+U relaxation in a fixed cell, 3 runs (spin-polarised, cell with vacuum): from 17 min (48 atoms, 20 k-points, 5 steps) to 49 min (72 atoms, 20 k-points, 6 steps) on 16 vCPUs (AMD EPYC), summing to 89 min.", "r²SCAN+U single point, 5 runs (spin-polarised, cell with vacuum): from 10 min (120 atoms, 15 k-points) to 34 min (168 atoms, 9 k-points) on 32 vCPUs, summing to 94 min.", "r²SCAN+U single point, 10 runs (spin-polarised): from 60 s (24 atoms, 150 k-points) to 37 min (72 atoms, 30 k-points, cell with vacuum) on 16 vCPUs, summing to 2.1 h.", "r²SCAN+U single point with band energies, out of memory (168 atoms, 9 k-points, bands at 14 k-points, spin-polarised, cell with vacuum): 46 min on 32 vCPUs (Intel Xeon).", "HSE06 single point with band energies (24 atoms, 24 k-points, bands at 1 k-point, spin-polarised): 4.0 min on 16 vCPUs (AMD EPYC).", "r²SCAN+U single point with band energies (24 atoms, 24 k-points, bands at 1 k-point, spin-polarised): 62 s on 4 vCPUs (AMD EPYC).", "r²SCAN+U single point with band energies, 2 runs (spin-polarised, cell with vacuum): 11 min (120 atoms, 15 k-points, bands at 17 k-points) and 37 min (168 atoms, 9 k-points, bands at 14 k-points) on 32 vCPUs (AMD EPYC).", "r²SCAN+U single point with band energies, 2 runs (spin-polarised): 45 s (24 atoms, 72 k-points, bands at 1 k-point) and 43 min (72 atoms, 30 k-points, bands at 22 k-points, cell with vacuum) on 16 vCPUs.", "HSE06 single point, with its SCF unconverged, 2 runs (120 atoms, 4 k-points, spin-polarised, cell with vacuum): 42 to 86 min each on 32 vCPUs.", "HSE06 single point, 3 runs (spin-polarised, cell with vacuum): from 86 min (72 atoms, 6 k-points) to 4.8 h (120 atoms, 4 k-points) on 32 vCPUs, summing to 9.1 h.", "HSE06 single point (48 atoms, 9 k-points, spin-polarised, cell with vacuum): 39 min on 16 vCPUs (AMD EPYC).", "Together these used 742 vCPU-hours.", "These runs were for 4 cuts of its faces together."]}}